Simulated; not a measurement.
{"formula": "BaSrAu2", "space_group": "Amm2", "property": "orbital make-up of the electronic states", "method": {"name": "r²SCAN, with Löwdin's projections of the states", "program": "our DFT code", "known_error": "In our tests on 61 crystals, our DFT code and VASP agreed within 0.05 eV on a centre and 1 point on a share nine times in ten, but another choice of orbitals often changes a share by 10 to 60% of itself, and typically moves a centre by 0.1 eV, or by 0.3 for an early metal's d and 0.7 for a metal's p."}, "notes": ["Our DFT code projects the states on free atoms' orbitals, made orthogonal by Löwdin's method, and our own script averages over energy, so counts and shares are approximate.", "A shell's centre is the mean energy of the middle 80% of its filled states, over all its element's atoms, and its marks are the means around their 10% and 90% points. Its count includes its share of the bonds, so a formally empty shell has one too.", "Energies are from the Fermi level, and states are counted down to −12 eV, or −17 for Ba 5p. A shell may have gaps between its marks, so its centre is a mean and needn't be a level. Weight in a distant band can pull a mark far out, and the centre too.", "Densities of states are of both spins, and are converged to about 5%, except beside narrow peaks and in dips. Those at the Fermi level are averaged over about 0.1 eV, so beside a steep edge they take in its tail.", "The rest of the states lies in shells that aren't named, such as most elements' outer s, or in no orbital, as between the atoms. Most metals' empty p shells aren't projected on, so their neighbours' counts and shares take in part of that weight.", "The empty d shells of Ba and Sr are projected on for the shares, and not for the counts.", "The d shells of Ba and Sr are wide enough to take in part of the neighbours' states, so their weight at the Fermi level can be too high.", "These states are calculated without spin–orbit coupling, which would split Au 5d and Ba 5p."], "values": {"filled_shells": {"Ba 5p": {"electrons_per_atom": 6.0, "centre_eV": -14.18, "lower_mark_eV": -14.3, "upper_mark_eV": -14.0}, "Au 5d": {"electrons_per_atom": 9.8, "centre_eV": -4.66, "lower_mark_eV": -5.3, "upper_mark_eV": -4.0}}, "states_at_the_fermi_level_per_eV_per_atom": 0.65, "mean_states_per_eV_per_atom_in_ranges_from_the_fermi_level": {"−1.5 to 0 eV": 0.33, "−0.3 to 0 eV": 0.58, "0 to 0.3 eV": 0.66, "0 to 1.5 eV": 0.85}, "shares_at_the_fermi_level_percent": {"Ba 5d": 35, "Sr 4d": 26, "Au 5d": 3, "the rest": 36}, "states_at_the_fermi_level_per_eV_per_atom_of_its_element": {"Ba 5d": 0.91, "Sr 4d": 0.68, "Au 5d": 0.039}}, "structure": {"cell": {"a": 4.838, "b": 4.394, "c": 11.904}, "sites": [["Ba", "2a", 0, 0, 0], ["Sr", "2b", 0.5, 0, 0.2736], ["Au", "2a", 0, 0, 0.7182], ["Au", "2b", 0.5, 0, 0.5635]], "relaxed_in": "r²SCAN", "starting_structure": "a calculated one from the Alexandria database"}, "ground_state": {"method": "r²SCAN", "program": "our DFT code", "energy_above_hull_meV_per_atom": 13, "magnetic_order": "none"}, "notes_on_the_results": {"notes": ["Within 1.5 eV of the Fermi level the density of states, per eV and atom and averaged over about 0.1 eV, is highest (1.17) at +0.95 eV. Within 1.5 eV of the Fermi level it is lowest (0.067) at the lower end of that range."]}, "run_times": {"this_property": ["Our DFT code, r²SCAN single point with density of states, 2 runs (4 atoms, 648 k-points, 3,584-point k-mesh for the density of states): 27 to 33 s each on 16 vCPUs (AMD EPYC).", "Of these, the runs added for the analysis of the shells (methods run: r²SCAN) used 7.2 vCPU-minutes.", "Of these, the runs added for the analysis of the Fermi level (methods run: r²SCAN) used 8.8 vCPU-minutes.", "A calculation may also rest on runs that weren't added for it."]}}